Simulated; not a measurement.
{"formula": "Gd2HfO5", "space_group": "C2/c", "property": "infrared spectrum", "method": {"name": "r²SCAN, from the harmonic vibrations at Γ and the Born charges, with those charges from Berry phases, and with the electronic permittivity in HSE06", "program": "dft", "known_error": "In our tests of r²SCAN on 200 measured infrared and Raman lines of 41 crystals, half of the frequencies were within 1.6% and nine in ten within 7%, soft ones worst, but no intensity was compared with a measurement; none of those tests was on a magnet."}, "notes": ["In our tests HSE06's electronic permittivity was 5% below the measured one in MnO, and 7 to 25% below PBEsol+U's in four oxides.", "By symmetry, the optical modes are 10Ag + 11Bg, seen in Raman spectra alone; and 12Au + 12Bu, seen in infrared spectra alone.", "Only a few kinds of bond are examined in naming a mode's motion, so it may also stretch others.", "The lines are at their harmonic, transverse frequencies. Stability away from Γ wasn't calculated. Intensities are areas, averaged over directions and for a mole of the formula as it's written. A relative one has the largest as 100, and is null where symmetry forbids the line. Brackets give the direction of the field that is absorbed. Only the main shares of the kinetic energy are given.", "The values leave out spin–orbit coupling.", "The remaining notes are on the crystal's structure and ground state.", "The gap in r²SCAN is typically 20 to 30% too narrow, by our tests.", "r²SCAN can choose the wrong magnetic order, or give one to a crystal that really has none."], "caution": "Some of these results are doubtful; see the notes after them.", "values": {"infrared_active_lines": 24, "strongest_line_cm-1": 331, "its_intensity_km_per_mol": 1406, "total_intensity_km_per_mol": 8014, "highest_polar_longitudinal_frequency_cm-1": 691, "lines": [{"frequency_cm-1": 60, "symmetry": "Ag", "relative_intensity": null, "raman_active": true, "kinetic_energy": "Gd 88%"}, {"frequency_cm-1": 77, "symmetry": "Bg", "relative_intensity": null, "raman_active": true, "kinetic_energy": "Gd 67%, O 33%"}, {"frequency_cm-1": 83, "symmetry": "Bu (⊥ b)", "relative_intensity": 0, "raman_active": false, "kinetic_energy": "Hf 48%, Gd 44%"}, {"frequency_cm-1": 92, "symmetry": "Au (∥ b)", "relative_intensity": 7, "raman_active": false, "kinetic_energy": "Hf 37%, Gd 32%, O 31%"}, {"frequency_cm-1": 110, "symmetry": "Bu (⊥ b)", "relative_intensity": 2, "raman_active": false, "kinetic_energy": "Hf 46%, Gd 45%"}, {"frequency_cm-1": 111, "symmetry": "Bg", "relative_intensity": null, "raman_active": true, "kinetic_energy": "Gd 85%"}, {"frequency_cm-1": 114, "symmetry": "Au (∥ b)", "relative_intensity": 0, "raman_active": false, "kinetic_energy": "Gd 57%, Hf 38%"}, {"frequency_cm-1": 123, "symmetry": "Ag", "relative_intensity": null, "raman_active": true, "kinetic_energy": "Gd 97%"}, {"frequency_cm-1": 149, "symmetry": "Au (∥ b)", "relative_intensity": 9, "raman_active": false, "kinetic_energy": "O 46%, Gd 40%"}, {"frequency_cm-1": 151, "symmetry": "Bu (⊥ b)", "relative_intensity": 18, "raman_active": false, "kinetic_energy": "O 58%, Gd 34%"}, {"frequency_cm-1": 160, "symmetry": "Au (∥ b)", "relative_intensity": 8, "raman_active": false, "kinetic_energy": "Hf 58%, Gd 22%, O 20%"}, {"frequency_cm-1": 163, "symmetry": "Ag", "relative_intensity": null, "raman_active": true, "kinetic_energy": "Gd 87%"}, {"frequency_cm-1": 170, "symmetry": "Bu (⊥ b)", "relative_intensity": 10, "raman_active": false, "kinetic_energy": "Hf 40%, O 37%, Gd 23%"}, {"frequency_cm-1": 174, "symmetry": "Bg", "relative_intensity": null, "raman_active": true, "kinetic_energy": "Gd 91%"}, {"frequency_cm-1": 183, "symmetry": "Bu (⊥ b)", "relative_intensity": 24, "raman_active": false, "kinetic_energy": "Hf 45%, O 33%, Gd 22%"}, {"frequency_cm-1": 209, "symmetry": "Bu (⊥ b)", "relative_intensity": 24, "raman_active": false, "kinetic_energy": "O 53%, Hf 37%"}, {"frequency_cm-1": 216, "symmetry": "Au (∥ b)", "relative_intensity": 8, "raman_active": false, "kinetic_energy": "O 70%, Hf 25%"}, {"frequency_cm-1": 225, "symmetry": "Bg", "relative_intensity": null, "raman_active": true, "kinetic_energy": "O 52%, Gd 48%"}, {"frequency_cm-1": 231, "symmetry": "Ag", "relative_intensity": null, "raman_active": true, "kinetic_energy": "O 92%"}, {"frequency_cm-1": 235, "symmetry": "Au (∥ b)", "relative_intensity": 4, "raman_active": false, "kinetic_energy": "Hf 48%, Gd 37%"}, {"frequency_cm-1": 247, "symmetry": "Au (∥ b)", "relative_intensity": 20, "raman_active": false, "kinetic_energy": "Gd 45%, Hf 36%, O 19%"}, {"frequency_cm-1": 266, "symmetry": "Bg", "relative_intensity": null, "raman_active": true, "kinetic_energy": "O 96%"}, {"frequency_cm-1": 314, "symmetry": "Ag", "relative_intensity": null, "raman_active": true, "kinetic_energy": "O 87%"}, {"frequency_cm-1": 322, "symmetry": "Bu (⊥ b)", "relative_intensity": 48, "raman_active": false, "kinetic_energy": "O 93%", "motion": "stretches Gd–O"}, {"frequency_cm-1": 331, "symmetry": "Au (∥ b)", "relative_intensity": 100, "raman_active": false, "kinetic_energy": "O 91%", "motion": "stretches Gd–O"}, {"frequency_cm-1": 344, "symmetry": "Bu (⊥ b)", "relative_intensity": 85, "raman_active": false, "kinetic_energy": "O 92%", "motion": "stretches Gd–O"}, {"frequency_cm-1": 366, "symmetry": "Ag", "relative_intensity": null, "raman_active": true, "kinetic_energy": "O 97%", "motion": "stretches Gd–O"}, {"frequency_cm-1": 367, "symmetry": "Bg", "relative_intensity": null, "raman_active": true, "kinetic_energy": "O 98%", "motion": "stretches Gd–O"}, {"frequency_cm-1": 384, "symmetry": "Au (∥ b)", "relative_intensity": 24, "raman_active": false, "kinetic_energy": "O 97%", "motion": "stretches Gd–O"}, {"frequency_cm-1": 402, "symmetry": "Bu (⊥ b)", "relative_intensity": 66, "raman_active": false, "kinetic_energy": "O 94%", "motion": "stretches Gd–O and Hf–O"}, {"frequency_cm-1": 405, "symmetry": "Bg", "relative_intensity": null, "raman_active": true, "kinetic_energy": "O 99%", "motion": "stretches Gd–O"}, {"frequency_cm-1": 430, "symmetry": "Ag", "relative_intensity": null, "raman_active": true, "kinetic_energy": "O 98%", "motion": "stretches Gd–O"}, {"frequency_cm-1": 454, "symmetry": "Au (∥ b)", "relative_intensity": 2, "raman_active": false, "kinetic_energy": "O 97%", "motion": "stretches Hf–O and Gd–O"}, {"frequency_cm-1": 460, "symmetry": "Bu (⊥ b)", "relative_intensity": 68, "raman_active": false, "kinetic_energy": "O 98%", "motion": "stretches Hf–O"}, {"frequency_cm-1": 462, "symmetry": "Ag", "relative_intensity": null, "raman_active": true, "kinetic_energy": "O 99%", "motion": "stretches Gd–O"}, {"frequency_cm-1": 464, "symmetry": "Au (∥ b)", "relative_intensity": 11, "raman_active": false, "kinetic_energy": "O 97%", "motion": "stretches Gd–O"}, {"frequency_cm-1": 494, "symmetry": "Bu (⊥ b)", "relative_intensity": 12, "raman_active": false, "kinetic_energy": "O 99%", "motion": "stretches Hf–O and Gd–O"}, {"frequency_cm-1": 507, "symmetry": "Bg", "relative_intensity": null, "raman_active": true, "kinetic_energy": "O 99%", "motion": "stretches Hf–O and Gd–O"}, {"frequency_cm-1": 520, "symmetry": "Ag", "relative_intensity": null, "raman_active": true, "kinetic_energy": "O 99%", "motion": "stretches Gd–O and Hf–O"}, {"frequency_cm-1": 526, "symmetry": "Bg", "relative_intensity": null, "raman_active": true, "kinetic_energy": "O 99%", "motion": "stretches Gd–O and Hf–O"}, {"frequency_cm-1": 543, "symmetry": "Bg", "relative_intensity": null, "raman_active": true, "kinetic_energy": "O 99%", "motion": "stretches Gd–O and Hf–O"}, {"frequency_cm-1": 587, "symmetry": "Bu (⊥ b)", "relative_intensity": 7, "raman_active": false, "kinetic_energy": "O 99%", "motion": "stretches Gd–O"}, {"frequency_cm-1": 597, "symmetry": "Au (∥ b)", "relative_intensity": 9, "raman_active": false, "kinetic_energy": "O 98%", "motion": "stretches Gd–O"}, {"frequency_cm-1": 667, "symmetry": "Ag", "relative_intensity": null, "raman_active": true, "kinetic_energy": "O 100%", "motion": "stretches Hf–O and Gd–O"}, {"frequency_cm-1": 713, "symmetry": "Bg", "relative_intensity": null, "raman_active": true, "kinetic_energy": "O 99%", "motion": "stretches Hf–O"}]}, "structure": {"cell": {"a": 12.011, "b": 5.507, "c": 7.67, "beta": 113.87}, "sites": [["Gd", "8f", 0.1426, 0.4878, 0.2624], ["Hf", "4a", 0, 0, 0], ["O", "4e", 0, 0.1704, 0.25], ["O", "8f", 0.0761, 0.3221, 0.9624], ["O", "8f", 0.1711, 0.1599, 0.6421]], "relaxed_in": "r²SCAN", "starting_structure": "a calculated one from the Alexandria database"}, "ground_state": {"method": "r²SCAN", "program": "dft", "energy_above_hull_meV_per_atom": 60, "magnetic_order": "antiferromagnetic"}, "notes_on_the_results": {"notes": ["The second strongest line, at 344 cm⁻¹, is 85% as strong as the strongest, so a small error could make them change places.", "The Born charges, as means over directions and each element's atoms, are 3.90 for Gd, 5.32 for Hf and −2.63 for O. A line's dipole needn't follow from the mean Born charges, since their principal values run from −3.65 to −1.39 for O.", "The remaining notes are on the crystal's structure and ground state.", "Another structure of this formula, one from the Materials Project in space group Pnma, lies 11 meV per atom below the crystal."]}, "run_times": {"this_property": ["r²SCAN finite-difference Γ-point phonons with their ground state (16 atoms, 36 k-points, spin-polarised): 7.3 min on 16 vCPUs (AMD EPYC).", "r²SCAN single point with Berry-phase polarisation, 25 runs (16 atoms, 48 k-points, spin-polarised): 12 to 20 s each on 16 vCPUs (AMD EPYC), summing to 6.5 min.", "HSE06 single point (16 atoms, 12 k-points, spin-polarised): 34 s on 16 vCPUs (AMD EPYC).", "HSE06 DFPT permittivity and Born charges with their ground state (16 atoms, 12 k-points, further k-points of its own for the field's response, spin-polarised): 7.3 min on 16 vCPUs (AMD EPYC).", "Together these used 5.8 vCPU-hours."]}}